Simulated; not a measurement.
{"formula": "CuMgPu2O8", "space_group": "Cmmm", "property": "refractive index and optical absorption", "method": {"name": "r²SCAN by independent particles, moved to HSE06's gap, without excitons, local fields, phonons or spin–orbit coupling", "program": "dft", "known_error": "We have no test on magnets, and in our tests on 54 other crystals with direct gaps over 1.2 eV, it missed the refractive index measured below the gap by 3% on average."}, "notes": ["Spin–orbit coupling, which is left out, splits a partly filled f shell, and may change the gap and this spectrum markedly.", "HSE06 can hold up moments and open a false gap in a compound of more than divalent copper that is really a metal.", "The onsets share the error of HSE06's gap. We have no test on such magnets, and in our tests on four magnetic dioxides of actinides HSE06 missed the measured gap by 0.3 eV on average.", "Coordinates of k are in the reciprocal axes of the conventional cell.", "The remaining notes are on the crystal's structure and ground state.", "A partly filled 5f shell has several states in r²SCAN, and a calculation can end in one that is up to 0.1 eV per atom above the lowest, with another gap and another ranking of the magnetic orders.", "r²SCAN puts the filled 5f levels of plutonium too high and the empty ones too low, so the real gap may be much wider than r²SCAN's, as it was by 1.5 to 2 eV in our tests of three dioxides.", "r²SCAN can choose the wrong magnetic order, or give one to a crystal that really has none."], "caution": "Some of these results are doubtful; see the notes after them.", "values": {"refractive_index_at_long_wavelengths": 2.6, "electronic_permittivity": 6.77, "refractive_index_at_589_nm": 3.12, "refractive_index_at_589_nm_by_polarisation": {"along a": 2.78, "along b": 2.41, "along c": 3.96}, "birefringence_at_long_wavelengths": 0.798, "birefringence_at_589_nm": 1.546, "abbe_number": null, "onset_of_direct_absorption_at_1_per_μm_eV": 2.26, "onset_above_band_gap_eV": 0.1, "onset_of_direct_absorption_at_10_per_μm_eV": 2.52, "direct_absorption_at_589_nm_per_μm": 0, "efficiency_of_an_ideal_solar_cell_0.5_μm_thick_by_direct_absorption_percent": 16.4}, "structure": {"cell": {"a": 6.472, "b": 6.465, "c": 6.937}, "sites": [["Cu", "2a", 0, 0, 0], ["Mg", "2d", 0, 0, 0.5], ["Pu", "4l", 0, 0.5, 0.2505], ["O", "4i", 0, 0.295, 0], ["O", "4j", 0, 0.3041, 0.5], ["O", "8o", 0.2072, 0, 0.253]], "relaxed_in": "r²SCAN", "starting_structure": "a calculated one from the Alexandria database"}, "ground_state": {"method": "r²SCAN", "program": "dft", "energy_above_hull_meV_per_atom": 49, "magnetic_order": "ferrimagnetic", "kind_of_order_is_decided_in_this_method": false}, "notes_on_the_results": {"notes": ["Every transition is moved up by 1.93 eV, which makes the least direct gap 2.26 eV, as in HSE06. The band gap in HSE06 is 2.16 eV, and without phonons nothing is absorbed between the two.", "The transition across r²SCAN's least direct gap, at a point near k = (1, 0, 0.2), is weak: its Kane energy 2|p|²/m is 0.05 eV, as a mean over polarisations (0.00 along a, 0.00 along b and 0.14 along c). No transition at that point up to 3.0 eV higher has a mean Kane energy of 1 eV.", "The polarisations' onsets lie close together: their spread, from where one reaches 1 per μm to where all do, is 0.05 eV.", "Up to 9 eV, the mean ε₂, smoothed by 0.1 eV, has peaks of 13 at 2.8 eV, 5.7 at 6.9 eV and 5.2 at 8.3 eV.", "The mean index rises by 1.0903 from 656 to 486 nm, for an Abbe number of 1.9, which doesn't count, since the crystal absorbs at or near those wavelengths.", "Sunlight (AM1.5G) offers 11.3 mA/cm² above the band gap of 2.16 eV, of which a film 500 nm thick on a mirror, with no reflection at its front, absorbs 9.6 by direct transitions. With only the radiative loss of a perfect absorber with that gap, a film's efficiency would be 16.4%. That is as uncertain as the absorption near the edge.", "The shift exceeds the gap that it corrects, so the strength of the absorption near the edge is uncertain. Where that absorption is strong, the index is uncertain too, even at long wavelengths. In a magnet one shift for all transitions is crude, and those within an ion's own shell, which colour many such crystals, are missing. Its magnetic order, with its orbitals, has less symmetry than the given structure, and so adds to any difference between polarisations. Domains, or warmth, would average that part out. With Pu, spin–orbit coupling could lower the edge by anything from almost nothing to about 1.2 eV, and no value from this spectrum is corrected for that. If p, d or f levels of Pu form a band edge, spin–orbit coupling mixes them, which can brighten a weak or forbidden transition, though not one that parity forbids. r²SCAN misplaces the f levels of Pu, so the transitions from or to them are unreliable.", "The remaining notes are on the crystal's structure and ground state.", "The ground state's moments on plutonium are the spins alone, without the orbital moments that spin–orbit coupling brings. The real moments on plutonium, and their order, may be quite different, or they may vanish.", "The magnetic order is undecided, since the lowest states are too close to rank with confidence.", "The gap depends on the order: in r²SCAN and on the same k-points, another state, with opposed spins and no net moment, has a gap that is 0.43 eV wider.", "A distortion to a lower symmetry strains the crystal by up to 0.7% and shifts atoms by up to 0.08 Å, which is averaged out in the structure that is given."]}, "run_times": {"this_property": ["HSE06 single point with band energies, 2 runs (12 atoms, 60 k-points, bands at 10 k-points, spin-polarised): 3.6 to 4.1 min each on 16 vCPUs (AMD EPYC).", "PBEsol+U single point, 2 runs (12 atoms, 24 k-points, spin-polarised): 20 to 44 s each on 4 vCPUs.", "PBEsol+U search for the lowest filling of the orbitals (12 atoms, 24 k-points, spin-polarised, light settings): 2.6 min on 4 vCPUs (Intel Xeon).", "r²SCAN single point with independent-particle optics, 2 runs (12 atoms, 256 k-points, spin-polarised): 51 s (1 k-point for the optics, 39 empty bands) and 2.8 min (58 empty bands, k·p interpolation between the k-points) on 16 vCPUs.", "Together these used 3.3 vCPU-hours."]}}